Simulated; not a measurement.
{"formula": "LiCoF4", "space_group": "P2_1/c", "property": "phonon spectrum", "method": {"name": "harmonic phonons by finite displacements in r²SCAN+U", "program": "The DFT code for the forces and phonopy 4.13 for the interpolation, with our own scripts for the force constants and sums", "known_error": "In our tests of r²SCAN on magnetic insulators, mostly with a U, the highest optical frequency at Γ, without any longitudinal shift, was typically 1% from the measured one and at worst 35% (17 crystals), and the entropy, which lacks the spins' part, up to 22% too low (4)."}, "notes": ["The force constants are from frozen waves at 8 distinct wavevectors, on a superlattice that is at least 9 Å across.", "The LO–TO splitting is from Born charges and ε∞ found by perturbation theory with PBEsol+U, on the crystal as relaxed in PBEsol+U, with a U of 3.32 eV on Co, so the longitudinal modes and the highest frequency are less sure than the rest.", "The optical frequencies at Γ are without the shift of the longitudinal modes.", "On a superlattice under 10 Å across the displacements may be off by 5% or more, since it has few of the long waves on which they rest.", "The sums over the modes are given whether or not the crystal survives to each temperature, and leave out anharmonicity, thermal expansion and the spins' part.", "An instability between the calculated wavevectors could be missed, as could a weak one to a uniform strain.", "The Debye temperature is that of a Debye spectrum with the same mean frequency, and can lie far from the usual one, which rests on the sound waves.", "The dispersion's lines are in the reciprocal axes of the conventional cell, and run from Γ up to the wave that doubles the primitive cell. A point with * is interpolated, which is least sure for the lowest branches, and can make a real mode imaginary. At ζ = 0 the longitudinal modes have their shift for that direction. On a superlattice under 10 Å across, a low mode with * can be off by half or more, as one was in our test of HfVGe.", "Wavevectors q are in the reciprocal axes of the conventional cell.", "The remaining notes are on the crystal's structure and ground state.", "In our tests on five chlorides and bromides, the gap in r²SCAN with a U was up to 1.5 eV too narrow. We have tested no fluoride, whose gap may be several eV too narrow.", "r²SCAN+U can choose the wrong magnetic order, or give one to a crystal that really has none."], "values": {"has_imaginary_modes": false, "highest_frequency_cm-1": 667, "optical_frequencies_at_gamma_cm-1": [62, 135, 156, 172, 178, 191, 196, 197, 215, 217, 223, 229, 239, 246, 259, 269, 280, 287, 304, 313, 337, 354, 357, 413, 428, 430, 442, 467, 473, 526, 580, 591, 596], "highest_longitudinal_frequency_at_gamma_cm-1": 667, "frequencies_at_zone_boundary_cm-1": {"q = (1/2, 0, 0)": [67, 76, 93, 130, 151, 157, 161, 163, 212, 214, 215, 215, 229, 233, 247, 249, 254, 256, 258, 285, 292, 292, 315, 317, 383, 393, 395, 430, 459, 462, 466, 467, 560, 577, 579, 654], "q = (0, 0, 1/2)": [94, 94, 114, 114, 132, 132, 170, 170, 205, 205, 212, 212, 225, 225, 248, 248, 269, 269, 274, 274, 280, 280, 325, 325, 364, 364, 413, 413, 452, 452, 481, 481, 574, 574, 611, 611], "q = (0, 1/2, 0)": [97, 97, 112, 112, 128, 128, 174, 174, 188, 188, 201, 201, 211, 211, 252, 252, 273, 273, 282, 282, 311, 311, 329, 329, 344, 344, 416, 416, 453, 453, 468, 468, 574, 574, 614, 614], "q = (1/2, 1/2, 1/2)": [101, 101, 115, 115, 161, 161, 163, 163, 192, 192, 194, 194, 210, 210, 216, 216, 233, 233, 267, 267, 325, 325, 326, 326, 360, 360, 441, 441, 445, 445, 472, 472, 559, 559, 607, 607], "q = (1/2, 0, 1/2)": [103, 103, 118, 118, 165, 165, 175, 175, 193, 193, 196, 196, 223, 223, 231, 231, 262, 262, 273, 273, 314, 314, 329, 329, 344, 344, 420, 420, 450, 450, 464, 464, 584, 584, 617, 617], "q = (0, 1/2, 1/2)": [111, 111, 124, 124, 142, 142, 177, 177, 179, 179, 199, 199, 214, 214, 238, 238, 254, 254, 298, 298, 300, 300, 325, 325, 392, 392, 404, 404, 466, 466, 468, 468, 566, 566, 592, 592], "q = (1/2, 1/2, 0)": [116, 116, 132, 132, 150, 150, 161, 161, 183, 183, 189, 189, 214, 214, 256, 256, 264, 264, 284, 284, 296, 296, 326, 326, 366, 366, 415, 415, 453, 453, 467, 467, 576, 576, 602, 602]}, "dispersion_cm-1": {"(ζ, 0, 0)": {"ζ = 0": [0, 0, 0, 62, 135, 156, 172, 178, 191, 196, 206, 215, 217, 225, 229, 242, 246, 260, 269, 281, 287, 313, 318, 337, 354, 413, 417, 428, 430, 466, 473, 497, 526, 580, 596, 667], "ζ = 1/4*": [46, 50, 78, 89, 150, 155, 160, 178, 198, 202, 214, 218, 227, 229, 232, 242, 253, 258, 259, 282, 291, 307, 316, 328, 362, 405, 414, 430, 432, 463, 474, 476, 557, 576, 583, 661], "ζ = 1/2": [67, 76, 93, 130, 151, 157, 161, 163, 212, 214, 215, 215, 229, 233, 247, 249, 254, 256, 258, 285, 292, 292, 315, 317, 383, 393, 395, 430, 459, 462, 466, 467, 560, 577, 579, 654]}, "(0, ζ, 0)": {"ζ = 0": [0, 0, 0, 62, 136, 156, 172, 180, 191, 196, 197, 215, 217, 223, 231, 239, 259, 264, 269, 283, 304, 313, 337, 341, 357, 367, 413, 430, 437, 442, 467, 526, 545, 580, 591, 631], "ζ = 1/4*": [53, 74, 80, 100, 133, 136, 153, 179, 193, 193, 196, 214, 223, 232, 248, 248, 251, 263, 264, 285, 308, 317, 331, 338, 351, 355, 418, 425, 440, 442, 466, 500, 562, 579, 598, 627], "ζ = 1/2": [97, 97, 112, 112, 128, 128, 174, 174, 188, 188, 201, 201, 211, 211, 252, 252, 273, 273, 282, 282, 311, 311, 329, 329, 344, 344, 416, 416, 453, 453, 468, 468, 574, 574, 614, 614]}, "(0, 0, ζ)": {"ζ = 0": [0, 0, 0, 62, 135, 160, 172, 178, 191, 196, 204, 215, 217, 223, 229, 243, 246, 269, 281, 287, 289, 305, 313, 337, 354, 401, 413, 428, 430, 444, 473, 526, 556, 580, 596, 618], "ζ = 1/4*": [49, 63, 86, 94, 128, 152, 159, 189, 196, 197, 212, 214, 215, 233, 238, 246, 256, 262, 279, 282, 285, 294, 315, 338, 347, 394, 408, 429, 439, 444, 469, 512, 563, 580, 601, 617], "ζ = 1/2": [94, 94, 114, 114, 132, 132, 170, 170, 205, 205, 212, 212, 225, 225, 248, 248, 269, 269, 274, 274, 280, 280, 325, 325, 364, 364, 413, 413, 452, 452, 481, 481, 574, 574, 611, 611]}}, "density_of_states": {"bin_width_cm-1": 40, "percent_of_modes": [0, 2, 7, 9, 12, 12, 12, 8, 8, 3, 6, 9, 1, 0, 8, 3, 0]}, "mean_frequency_cm-1": 302, "mean_frequency_by_element_cm-1": {"Li": 318, "Co": 277, "F": 303}, "debye_temperature_of_the_mean_frequency_K": 578, "widest_gap_cm-1": 0, "zero_point_energy_meV_per_atom": 56.1, "vibrational_free_energy_meV_per_atom": {"50 K": 56, "100 K": 55, "200 K": 45, "298 K": 27, "600 K": -67, "1000 K": -248}, "vibrational_entropy_J_per_K_mol_atoms": {"50 K": 1.0, "100 K": 4.8, "200 K": 13.8, "298 K": 21.3, "600 K": 37.0, "1000 K": 49.3}, "isochoric_heat_capacity_J_per_K_mol_atoms": {"50 K": 2.7, "100 K": 8.9, "200 K": 17.0, "298 K": 20.5, "600 K": 23.7, "1000 K": 24.5}, "isochoric_specific_heat_at_298_K_J_per_g_K": 0.869, "mean_on_site_force_constant_N_per_m": {"Li": 46, "Co": 366, "F": 129}, "rms_displacement_along_one_axis_at_298_K_Å": {"Li": 0.132, "Co": 0.077, "F": 0.106}, "rms_displacement_along_one_axis_at_0_K_Å": {"Li": 0.093, "Co": 0.04, "F": 0.063}, "rms_displacement_by_axis_at_298_K_Å": {"Li": {"a": 0.128, "b": 0.141, "c": 0.139}, "Co": {"a": 0.082, "b": 0.078, "c": 0.073}, "F": {"a": 0.106, "b": 0.11, "c": 0.106}}}, "structure": {"cell": {"a": 5.431, "b": 4.653, "c": 5.567, "beta": 114.67}, "sites": [["Li", "2a", 0, 0, 0], ["Co", "2d", 0.5, 0, 0.5], ["F", "4e", 0.1739, 0.1853, 0.3678], ["F", "4e", 0.3541, 0.7078, 0.6607]], "relaxed_in": "r²SCAN+U (U = 2.3 eV on Co)", "starting_structure": "a measured one from the Crystallography Open Database"}, "ground_state": {"method": "r²SCAN+U", "program": "dft", "energy_above_hull_meV_per_atom": 0, "magnetic_order": "antiferromagnetic"}, "notes_on_the_results": {"notes": ["The zone's boundary is listed only where a wave doubles the cell. The softest mode there has 52% of its kinetic energy on Co and 48% on F, and moves the atoms mostly along c.", "The spectrum has no gap wider than 6 cm⁻¹.", "The forces are those of its calculated antiferromagnetic order at 0 K."]}, "run_times": {"this_property": ["r²SCAN+U single point, 92 runs (spin-polarised): from 18 s (24 atoms, 64 k-points) to 68 s (48 atoms, 32 k-points) on 16 vCPUs (AMD EPYC), summing to 58 min.", "PBEsol+U single point, 4 runs (24 atoms, spin-polarised): from 9 s (24 k-points, light settings) to 17 s (40 k-points) on 4 vCPUs (AMD EPYC), summing to 49 s.", "PBEsol+U single point (24 atoms, 150 k-points, spin-polarised): 13 s on 16 vCPUs (AMD EPYC).", "PBEsol+U search for the lowest filling of the orbitals, 2 runs (24 atoms, 12 k-points, spin-polarised, light settings): 7 to 30 s each on 4 vCPUs (AMD EPYC).", "PBEsol+U relaxation (24 atoms, 40 k-points, spin-polarised, 6 steps): 8 s on 16 vCPUs (AMD EPYC).", "PBEsol+U single point with band energies, 2 runs (24 atoms, 150 k-points, spin-polarised): 13 s (bands at 15 k-points) and 24 s (bands at 93 k-points) on 16 vCPUs (AMD EPYC).", "PBEsol+U DFPT permittivity and Born charges with their ground state (24 atoms, 60 k-points, further k-points of its own for the field's response, spin-polarised): 62 s on 16 vCPUs (AMD EPYC).", "phonopy, phonon spectrum and thermal properties from given force constants (12 atoms): 3 s on 4 vCPUs (AMD EPYC).", "phonopy, phonon density of states from given force constants (12 atoms): 2 s on 4 vCPUs (AMD EPYC).", "phonopy, phonon dispersion from given force constants (12 atoms): 1 s on 4 vCPUs (AMD EPYC).", "Together these used 16 vCPU-hours."]}}